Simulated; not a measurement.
{"formula": "C9H24CoNP2S", "space_group": "P-1", "property": "orbital make-up of the electronic states", "method": {"name": "r²SCAN+rVV10, with Löwdin's projections of the states", "program": "our DFT code", "known_error": "In our tests on 61 crystals, our DFT code and VASP agreed within 0.05 eV on a centre and 1 point on a share nine times in ten, but another choice of orbitals often changes a share by 10 to 60% of itself, and typically moves a centre by 0.1 eV, or by 0.3 for an early metal's d and 0.7 for a metal's p."}, "notes": ["Our DFT code projects the states on free atoms' orbitals, made orthogonal by Löwdin's method, and our own script averages over energy, so counts and shares are approximate.", "A shell's centre is the mean energy of the middle 80% of its filled states, over all its element's atoms, and its marks are the means around their 10% and 90% points. Its count includes its share of the bonds, so a formally empty shell has one too.", "What a shell has below the lowest energy that is counted, as in the 2s bands of N, O and F, is left out, so its count can be short.", "Energies are from the valence-band top, and states are counted down to −12 eV. A shell may have gaps between its marks, so its centre is a mean and needn't be a level. Weight in a distant band can pull a mark far out, and the centre too.", "The shares of the highest filled and the lowest empty state are means over any states that are degenerate with them. Those within 0.3 eV can differ, since a flatter band nearby can outweigh that state.", "The rest of the states lies in shells that aren't named, such as most elements' outer s, or in no orbital, as between the atoms. Most metals' empty p shells aren't projected on, so their neighbours' counts and shares take in part of that weight.", "The remaining notes are on the crystal's structure and ground state.", "In a crystal of molecules, the gap in r²SCAN+rVV10 was typically 35 to 45% narrower than by G₀W₀ in our tests."], "structure": {"cell": {"a": 8.132, "b": 8.436, "c": 11.076, "alpha": 102.88, "beta": 101.53, "gamma": 105.92}, "sites": [["N", "2i", 0.1861, 0.4753, 0.0423], ["H", "2i", 0.0627, 0.9384, 0.8355], ["H", "2i", 0.0719, 0.4878, 0.6133], ["H", "2i", 0.1044, 0.1456, 0.0924], ["H", "2i", 0.0989, 0.8156, 0.945], ["H", "2i", 0.0974, 0.1943, 0.4099], ["H", "2i", 0.1719, 0.7157, 0.6594], ["H", "2i", 0.2029, 0.5981, 0.7726], ["H", "2i", 0.2139, 0.685, 0.4512], ["H", "2i", 0.2428, 0.4107, 0.4854], ["H", "2i", 0.2188, 0.0129, 0.6859], ["H", "2i", 0.2564, 0.2287, 0.6831], ["H", "2i", 0.3055, 0.2672, 0.3766], ["H", "2i", 0.3103, 1.0011, 0.1609], ["H", "2i", 0.326, 0.0886, 0.575], ["H", "2i", 0.3766, 0.8552, 0.433], ["H", "2i", 0.3677, 0.1062, 0.9421], ["H", "2i", 0.3877, 0.3374, 0.2003], ["H", "2i", 0.4083, 0.7568, 0.9801], ["H", "2i", 0.419, 0.0616, 0.3274], ["H", "2i", 0.4327, 0.6786, 0.4671], ["H", "2i", 0.4294, 0.3317, 0.9633], ["H", "2i", 0.4544, 0.4827, 0.8109], ["H", "2i", 0.4559, 0.8861, 0.7807], ["H", "2i", 0.4786, 0.4944, 0.6572], ["Co", "2i", 0.2646, 0.5917, 0.2239], ["C", "2i", 0.0014, 0.8291, 0.8679], ["C", "2i", 0.0964, 0.3905, 0.9389], ["C", "2i", 0.1085, 0.6068, 0.6914], ["C", "2i", 0.1932, 0.3039, 0.3966], ["C", "2i", 0.3116, 0.124, 0.6722], ["C", "2i", 0.3285, 0.7143, 0.4119], ["C", "2i", 0.433, 0.0168, 0.2309], ["C", "2i", 0.4491, 0.4774, 0.2419], ["C", "2i", 0.4729, 0.2197, 0.9429], ["P", "2i", 0.0901, 0.3713, 0.2642], ["P", "2i", 0.4722, 0.8111, 0.2103], ["S", "2i", 0.0415, 0.7273, 0.2027]], "relaxed_in": "r²SCAN+rVV10", "starting_structure": "a measured one from the Crystallography Open Database"}, "values": {"filled_shells": {"N 2p": {"electrons_per_atom": 3.7, "centre_eV": -4.81, "lower_mark_eV": -7.7, "upper_mark_eV": -1.6}, "H 1s": {"electrons_per_atom": 0.6, "centre_eV": -5.58, "lower_mark_eV": -7.5, "upper_mark_eV": -3.7}, "Co 3d": {"electrons_per_atom": 7.7, "centre_eV": -0.99, "lower_mark_eV": -3.6, "upper_mark_eV": -0.1}, "C 2p": {"electrons_per_atom": 3.4, "centre_eV": -5.32, "lower_mark_eV": -7.4, "upper_mark_eV": -2.9}, "P 3p": {"electrons_per_atom": 2.4, "centre_eV": -4.21, "lower_mark_eV": -7.0, "upper_mark_eV": -1.6}, "S 3p": {"electrons_per_atom": 4.3, "centre_eV": -3.08, "lower_mark_eV": -6.9, "upper_mark_eV": -0.6}}, "shares_within_0.3_eV_of_the_valence_band_top_percent": {"Co 3d": 74, "S 3p": 12, "C 2p": 4, "N 2p": 4, "H 1s": 2, "P 3p": 1, "the rest": 2}, "shares_within_0.3_eV_of_the_conduction_band_bottom_percent": {"Co 3d": 38, "C 2p": 25, "N 2p": 8, "P 3p": 5, "S 3p": 3, "H 1s": 3, "the rest": 17}, "shares_of_the_highest_filled_state_percent": {"Co 3d": 57, "S 3p": 23, "N 2p": 6, "P 3p": 6, "C 2p": 4, "H 1s": 1, "the rest": 3}, "shares_of_the_lowest_empty_state_percent": {"Co 3d": 39, "C 2p": 21, "N 2p": 7, "P 3p": 6, "H 1s": 5, "S 3p": 4, "the rest": 19}}, "ground_state": {"method": "r²SCAN+rVV10", "program": "our DFT code", "energy_above_hull_meV_per_atom": 123, "magnetic_order": "none"}, "notes_on_the_results": {"notes": ["The remaining notes are on the crystal's structure and ground state.", "Its volume ends 5% smaller than in the measured structure from which it began. The calculation leaves out thermal and zero-point expansion."]}, "run_times": {"this_property": ["Our DFT code, r²SCAN+rVV10 single point with density of states (76 atoms, 48 k-points, 336-point k-mesh for the density of states): 5.8 min on 16 vCPUs (Intel Xeon)."]}}